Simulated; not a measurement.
{"material": "amorphous Si₅₉Ge₂₄Al₁₇ oxide", "nominal_atomic_percent": {"Al": 5.83, "Ge": 8.23, "O": 65.69, "Si": 20.24}, "how_its_cells_were_made": "The learned potential PET-MAD-S 1.6 cooled 6 melts of about 99 atoms (starting temperature 3800 to 4400 K) at 84 to 96 K/ps, with its pressure corrected to DFT's, to 45% of their starting temperature, and then to 300 K in a few ps. VASP, in r²SCAN+rVV10 without spin, then relaxed each glass's atoms and volume at 0 K. Springs kept the hot anions from pairing. So fast a quench leaves more disorder than a real glass has, and the composition may really crystallise or unmix.", "cell": "Number 2 of 6. One cell's values scatter about the glass's.", "atoms_in_the_cell": {"Al": 6, "Ge": 8, "O": 65, "Si": 20}, "structure": {"method": "A learned potential's quench, last relaxed in r²SCAN+rVV10 by our DFT code.", "cubic_cell_side_angstrom": 11.22, "positions_angstrom": {"Al": [[4.13, 5.86, 4.93], [8.62, 0.8, 3.09], [5.49, 4.83, 2.13], [9.31, 6.13, 3.21], [2.18, 2.04, 4.27], [4.82, 10.3, 7.59]], "Ge": [[2.41, 7.79, 3.31], [10.16, 3.86, 4.34], [7.55, 9.34, 10.9], [4.98, 9.19, 4.35], [9.42, 7.52, 9.33], [10.08, 2.21, 0.44], [6.82, 5.85, 9.03], [8.84, 5.19, 0.08]], "O": [[9.08, 9.06, 10.1], [2.01, 8.69, 8.33], [9.31, 3.56, 10.89], [8.68, 5.58, 1.73], [3.88, 7.72, 4.49], [6.92, 4.59, 7.86], [2.28, 3.66, 8.0], [3.97, 10.25, 3.46], [11.05, 3.14, 5.63], [2.13, 0.74, 3.18], [2.8, 7.87, 1.63], [9.01, 2.66, 7.24], [5.51, 10.25, 5.74], [3.0, 10.39, 1.04], [10.59, 1.1, 10.42], [2.16, 4.76, 1.3], [5.23, 1.58, 10.64], [9.93, 6.31, 10.49], [5.92, 6.49, 1.91], [7.42, 1.72, 9.12], [8.62, 4.92, 4.55], [1.11, 7.55, 6.22], [6.64, 3.89, 3.03], [4.03, 5.07, 3.26], [9.43, 10.51, 3.38], [5.84, 10.98, 8.76], [5.65, 5.58, 5.67], [4.77, 8.61, 7.89], [0.36, 2.8, 1.15], [2.8, 2.46, 0.13], [1.83, 6.21, 3.58], [10.4, 9.18, 5.43], [8.88, 2.57, 3.96], [7.17, 11.03, 11.01], [1.37, 10.21, 6.27], [9.43, 0.24, 8.21], [4.36, 1.27, 1.89], [3.75, 8.42, 10.42], [3.28, 11.01, 7.77], [4.72, 3.45, 7.09], [10.79, 5.08, 3.34], [6.83, 3.24, 5.61], [7.66, 8.55, 1.25], [6.34, 8.52, 3.55], [2.97, 4.96, 5.82], [10.73, 7.81, 8.24], [1.59, 6.15, 8.53], [9.16, 7.77, 3.66], [0.18, 1.88, 7.95], [5.15, 6.39, 9.15], [10.95, 4.43, 7.94], [7.23, 5.33, 10.63], [7.37, 0.65, 6.65], [1.33, 8.95, 3.94], [7.95, 9.6, 5.33], [5.14, 8.98, 1.33], [2.79, 2.25, 5.82], [6.34, 8.43, 10.06], [4.93, 3.73, 0.95], [7.11, 0.54, 4.0], [1.07, 4.17, 10.24], [8.05, 6.96, 8.41], [0.78, 10.8, 8.84], [9.06, 1.43, 1.56], [1.82, 3.52, 3.54]], "Si": [[0.74, 8.96, 5.47], [10.84, 0.68, 8.9], [4.95, 8.0, 9.36], [2.4, 4.84, 2.89], [6.0, 4.28, 6.58], [1.04, 7.5, 7.86], [1.9, 10.24, 7.83], [4.37, 2.29, 0.59], [3.35, 0.09, 2.35], [9.22, 9.23, 4.34], [7.08, 10.94, 5.38], [1.61, 3.52, 0.39], [10.57, 3.04, 7.22], [3.65, 8.93, 0.72], [1.19, 4.61, 8.7], [7.56, 3.64, 4.26], [6.37, 0.73, 9.9], [3.16, 3.59, 6.66], [8.27, 1.31, 7.82], [6.3, 8.03, 1.96]]}}, "density": {"method": "The volume that VASP's r²SCAN+rVV10 gave after the learned potential's quench.", "known_error": "It was 4% from the measured density (root mean square) in 45 oxide glasses and dense films.", "g_per_cm3": 2.76}, "thermal_conductivity": {"method": "Calculated by the harmonic theory of Allen and Feldman, in r²SCAN+rVV10 without spin, by our plane-wave PAW DFT code. That relaxed the cell's atoms again at its volume, to 0.003 eV/Å, and found its force constants by perturbation theory, at 500 eV and Γ. They were interpolated to 4×4×4 wavevectors, with the long-ranged forces of the Born charges. A mode's diffusivity sums its couplings to the others by the heat flux, and we gave that sum's delta function a Gaussian's standard deviation of 1.4 meV, which is four spacings of the lower half of the modes. The modes have Bose–Einstein statistics, and the structure is frozen at every temperature. Anharmonicity, the long free paths of sound waves, any electrons' heat and a film's interfaces are left out.", "known_error": "It usually reads low, and it failed its check on films. For about 55 bulk oxide glasses at room temperature, it gave a median 0.8 of the measured value, and 0.65 to 1.1 for eight in ten. About a quarter of those were measured as diffusivities, which we multiplied by our own heat capacities. For 19 oxide and nitride films the median was 0.8 too, but that range was 0.5 to 1.6, and it predicted the changes between one laboratory's films no better than assuming none. In–Zn and In–Ga–Zn oxides read 0.45 to 0.75, and no oxide of Hf or Zr could be checked. Other temperatures are nearly unchecked, and the cold values can be much lower still, as Si₃N₄'s was at 100 K.", "at_300_k_w_per_m_k": 0.795, "along_x_y_and_z_at_300_k_w_per_m_k": [0.757, 0.806, 0.82], "by_temperature_w_per_m_k": {"100 K": 0.443, "150 K": 0.586, "200 K": 0.679, "250 K": 0.745, "300 K": 0.795, "400 K": 0.862, "500 K": 0.905, "600 K": 0.933}}, "dielectric_response": {"method": "Perturbation theory in r²SCAN+rVV10 by our DFT code, on a shifted 2×2×2 mesh, with the ions' part from the harmonic modes at Γ. One soft mode can dominate that part in a cell.", "known_error": "These weren't themselves checked against measurements. In 356 oxide cells both constants were a median 2% above those of a method in VASP, whose static constant erred by about 25% against measured oxides. That one was 1.6 to 1.8 times too high for five of nine films with much La or Zr, and only 0.4 to 0.6 of the four highest measured constants, those of Nb₂O₅, SrTa₂O₆, LaLuO₃ and a bismuth borate.", "electronic_dielectric_constant": 2.38, "static_dielectric_constant": 4.78, "mean_born_charges_e": {"Al": 2.69, "Ge": 3.13, "O": -1.62, "Si": 3.2}}, "run_times": ["r²SCAN+rVV10 relaxation, perturbation theory with a field and Allen–Feldman sums in our DFT code (99 atoms): 453 s on 16 vCPUs (AMD EPYC)."]}